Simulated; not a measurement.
{"formula": "LaPt6Ga4", "space_group": "P-6m2", "property": "Bader charges", "method": {"name": "r²SCAN, with Bader's analysis of the density", "program": "our DFT code", "known_error": "In our tests on over 100 crystals, our DFT code's and VASP's mean charges of an element differed by 0.01 e in the median, and by about 0.3 e at most, in perchlorates, where our DFT code's match a calculation with all the electrons."}, "notes": ["Sites are numbered by element in the order of the structure's list, and are given only where an element's atoms differ by 0.05 e or more.", "A Bader charge is not an oxidation state: in a salt it's usually smaller, and in an alloy it also counts how the atoms share the space.", "Our own script averages the atoms' charges, and gives any maximum of the density on a bond between two like atoms of a non-metal or metalloid to those atoms.", "Electrons between the atoms, as in an electride, count as an atom's unless the density has a maximum there.", "The values leave out spin–orbit coupling."], "values": {"mean_charges_e": {"La": 1.68, "Pt": -0.74, "Ga": 0.69}, "charges_of_unlike_sites_e": {"Pt1": -0.67, "Pt2": -0.81, "Ga1": 0.87, "Ga2": 0.63}, "mean_basin_volumes_Å3": {"La": 20.0, "Pt": 19.8, "Ga": 11.4}}, "structure": {"cell": {"a": 7.318, "c": 3.973}, "sites": [["La", "1a", 0, 0, 0], ["Pt", "3j", 0.5333, 0.4667, 0], ["Pt", "3k", 0.1982, 0.8018, 0.5], ["Ga", "1c", "1/3", "2/3", 0], ["Ga", "3k", 0.8003, 0.1997, 0.5]], "relaxed_in": "r²SCAN", "starting_structure": "a calculated one from the Alexandria database"}, "ground_state": {"method": "r²SCAN", "program": "our DFT code", "energy_above_hull_meV_per_atom": 0, "magnetic_order": "none"}, "run_times": {"this_property": ["Our DFT code, r²SCAN single point with Bader charges (11 atoms, 637 k-points): 43 s on 4 vCPUs (AMD EPYC)."]}}